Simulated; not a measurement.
{"formula": "Mg3Pd6Al", "space_group": "P2_1/m", "property": "electric field gradients and quadrupole couplings", "method": {"name": "r²SCAN", "program": "our DFT code", "known_error": "In our tests on 74 crystals, 83 quadrupole couplings of various elements lay typically 10% from the measured ones, and within 25% four times in five, though small ones can be far off."}, "notes": ["The gradients are for atoms at rest. Vzz is the tensor's principal value of largest size. A coupling is the size of eQVzz/h, for the isotope's tabulated quadrupole moment Q (Stone, IAEA, INDC(NDS)-0833, 2021). A site's number counts its element's sites in the structure's order."], "caution": "Some of these results are doubtful; see the notes after them.", "values": {"sites": {"Mg1": {"Vzz_1e21_V_per_m2": 0.25, "asymmetry": 0.17, "isotope": "25Mg", "quadrupole_coupling_size_MHz": 1.21, "highest_NQR_line_MHz": 0.361}, "Mg2": {"Vzz_1e21_V_per_m2": -0.28, "asymmetry": 0.24, "isotope": "25Mg", "quadrupole_coupling_size_MHz": 1.33, "highest_NQR_line_MHz": 0.396}, "Mg3": {"Vzz_1e21_V_per_m2": -0.36, "asymmetry": 0.84, "isotope": "25Mg", "quadrupole_coupling_size_MHz": 1.73, "highest_NQR_line_MHz": 0.47}, "Pd1": {"Vzz_1e21_V_per_m2": 5.62, "asymmetry": 0.41, "isotope": "105Pd", "quadrupole_coupling_size_MHz": 89.7, "highest_NQR_line_MHz": 26.1}, "Pd2": {"Vzz_1e21_V_per_m2": -1.87, "asymmetry": 0.46, "isotope": "105Pd", "quadrupole_coupling_size_MHz": 29.9, "highest_NQR_line_MHz": 8.62}, "Pd3": {"Vzz_1e21_V_per_m2": 4.04, "asymmetry": 0.02, "isotope": "105Pd", "quadrupole_coupling_size_MHz": 64.5, "highest_NQR_line_MHz": 19.4}, "Pd4": {"Vzz_1e21_V_per_m2": 2.45, "asymmetry": 0.28, "isotope": "105Pd", "quadrupole_coupling_size_MHz": 39.2, "highest_NQR_line_MHz": 11.6}, "Pd5": {"Vzz_1e21_V_per_m2": -1.68, "asymmetry": 0.65, "isotope": "105Pd", "quadrupole_coupling_size_MHz": 26.7, "highest_NQR_line_MHz": 7.5}, "Pd6": {"Vzz_1e21_V_per_m2": -4.47, "asymmetry": 0.17, "isotope": "105Pd", "quadrupole_coupling_size_MHz": 71.3, "highest_NQR_line_MHz": 21.3}, "Al": {"Vzz_1e21_V_per_m2": -0.89, "asymmetry": 0.56, "Vzz_axis": "towards a neighbouring Pd", "isotope": "27Al", "quadrupole_coupling_size_MHz": 3.17, "highest_NQR_line_MHz": 0.901}}}, "structure": {"cell": {"a": 7.492, "b": 4.497, "c": 9.556, "beta": 109.45}, "sites": [["Mg", "2e", 0.0334, 0.25, 0.3853], ["Mg", "2e", 0.2799, 0.25, 0.9889], ["Mg", "2e", 0.8668, 0.25, 0.7905], ["Pd", "2e", 0.167, 0.25, 0.6803], ["Pd", "2e", 0.3539, 0.25, 0.3083], ["Pd", "2e", 0.5667, 0.25, 0.8682], ["Pd", "2e", 0.6502, 0.25, 0.1813], ["Pd", "2e", 0.7385, 0.25, 0.495], ["Pd", "2e", 0.9589, 0.25, 0.0844], ["Al", "2e", 0.4534, 0.25, 0.592]], "relaxed_in": "r²SCAN", "starting_structure": "a calculated one from the Alexandria database"}, "ground_state": {"method": "r²SCAN", "program": "our DFT code", "energy_above_hull_meV_per_atom": 58, "magnetic_order": "none"}, "notes_on_the_results": {"notes": ["By Löwdin's projections, Al's p orbital along the axis of Vzz holds 0.80 electrons, and the two across it 0.79 each on average. These counts move charge from anions to cations, so they compare only between sites with like neighbours, and to about 0.03 electron. In our tests an imbalance of under 0.2 electron followed the gradient poorly.", "The gradient at Pd1, Pd2, Pd3, Pd4, Pd5 and Pd6 is what is left of large parts that cancel. In our repeats of gradients over 0.3 × 10²¹ V/m² that passed our other checks, our DFT code's and VASP's sizes differed by over a quarter at 3 of 36 sites of Pd and 12 of 55 of Pt.", "At Mg1, Mg2, Mg3, Pd1, Pd2, Pd3, Pd4, Pd5 and Pd6, a coarser mesh of k-points may change the gradient by up to a quarter, or by 0.04 × 10²¹ V/m² where it is small.", "Where the asymmetry is near 1, Vzz's sign and axis say little."]}, "run_times": {"this_property": ["Our DFT code, r²SCAN single point with electric field gradients, 2 runs (20 atoms): 29 s (280 k-points) and 58 s (616 k-points) on 16 vCPUs (Intel Xeon).", "Our DFT code, r²SCAN single point (20 atoms, 280 k-points): 46 s on 16 vCPUs (Intel Xeon).", "Together these used 35 vCPU-minutes."]}}